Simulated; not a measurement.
{"formula": "AgV4S8", "space_group": "F-43m", "property": "relaxed structure and formation energy", "method": {"name": "r²SCAN", "program": "dft", "known_error": "On magnetic metals in our tests, it missed measured formation enthalpies by 0.08 eV per atom and volumes by 2% on average. Its competing phases and elements may have used any of our builds. Put on one zero, their energies agreed within 0.13 meV per atom in nine of ten, but about one magnetic run in fifty ended in another state."}, "notes": ["A learned potential took the relaxation's first steps, and DFT finished it. No distortion of lower symmetry was looked for, except any that an order of spins or orbitals brings, so the crystal may be unstable against one.", "The hull is built from a list of measured and predicted phases of these elements, in the same method. Most of those were relaxed by a learned potential and then loosely by DFT, which in a few left the potential's cell as it was.", "In our tests the cohesive energies of 22 transition metals missed by 0.4 eV per atom on average, and a compound carries its elements' errors in proportion.", "The states at the Fermi level are averaged over about 0.1 eV.", "A label such as S1 counts that element's sites, in the structure's order.", "The formation energy is relative to fcc Ag, bcc V and orthorhombic S₈.", "Without a U, r²SCAN can turn an insulating sulfide or selenide with moments into a metal, as r²SCAN did GaV₄S₈ in our tests, though most such metals had no gap in HSE06 either.", "r²SCAN can give a metal moments that are too large, or that the real one lacks, and can choose the wrong order."], "values": {"formation_energy_eV_per_atom": -0.954, "energy_above_hull_meV_per_atom": 32, "cohesive_energy_eV_per_atom": 4.43, "band_gap_eV": 0.0, "states_at_fermi_level_per_eV_per_atom": 0.74, "unenhanced_sommerfeld_coefficient_mJ_per_K2_per_mol_of_atoms": 1.75, "density_g_per_cm3": 3.95, "volume_Å3_per_atom": 18.39, "magnetic_order": "ferromagnetic", "kind_of_order_is_decided_in_this_method": true, "net_moment_μB_per_formula_unit": 5.33, "dimensions_of_bonding": 3, "is_polar": false, "nearest_neighbours_Å": {"V–S": 2.34, "Ag–S": 2.4}, "neighbours": {"Ag": "4 S at 2.40 Å [AgS₄ tetrahedron]", "V": "6 S (3 at 2.34 and 3 at 2.47 Å) and 3 V at 3.12 Å [VS₆ octahedron, angles 76 to 96°]", "S1": "1 Ag at 2.40 Å and 3 V at 2.47 Å", "S2": "3 V at 2.34 Å"}, "lowest_mixture_of_other_formulas": [{"formula": "V5S8", "space_group": "C2/m", "share_of_atoms": 0.667, "formation_energy_eV_per_atom": -1.2, "structure_is_from": "the Materials Project"}, {"formula": "Ag3VS4", "space_group": "Pmn2_1", "share_of_atoms": 0.205, "formation_energy_eV_per_atom": -0.497, "structure_is_from": "our own calculations"}, {"formula": "VS4", "space_group": "C2/c", "share_of_atoms": 0.128, "formation_energy_eV_per_atom": -0.657, "structure_is_from": "the Materials Project"}], "energy_above_that_mixture_meV_per_atom": 32}, "structure": {"cell": {"a": 9.852}, "sites": [["Ag", "4a", 0, 0, 0], ["V", "16e", 0.388, 0.388, 0.388], ["S", "16e", 0.1404, 0.1404, 0.1404], ["S", "16e", 0.6246, 0.6246, 0.6246]], "relaxed_in": "r²SCAN", "before_relaxation": {"source": "a calculated one from the Alexandria database", "space_group": "F-43m", "cell": {"a": 9.749}, "sites": [["Ag", "4a", 0, 0, 0], ["V", "16e", 0.3918, 0.3918, 0.3918], ["S", "16e", 0.142, 0.142, 0.142], ["S", "16e", 0.6271, 0.6271, 0.6271]]}}, "notes_on_the_results": {"notes": ["Through its 4 S, Ag shares corners with 12 V. Through its 6 S, V shares edges with 6 V, and corners with 3 Ag.", "Another structure of this formula, one from Alexandria in space group C2/m, lies 20 meV per atom below the crystal. That structure has a formation energy of −0.973 eV per atom and 19.0 Å³ per atom, and is listed with 13 atoms in its primitive cell. On its own mesh of k-points, that structure's gap is zero in r²SCAN (a full calculation may find another magnetic order, and a gap that differs by about 1 eV).", "Its Fermi level lies about 0.2 eV below a gap of about 0.3 eV, with 1 hole between them for every 13 atoms."]}, "run_times": {"relaxation_and_ground_state": ["The learned potential PET-OMat, first guess at the structure, which DFT may not use (13 atoms): 11 s on 4 vCPUs (AMD EPYC).", "r²SCAN single point, 12 runs: from 12 s (13 atoms, 6×6×6 k-mesh, light settings) to 42 s (13 atoms, 5×5×5 k-mesh, spin-polarised, light settings) on 4 vCPUs (Intel Xeon), summing to 5.0 min.", "r²SCAN single point, 8 runs (spin-polarised): from 12 s (13 atoms, 8×8×8 k-mesh) to 59 s (26 atoms, 256 k-points) on 16 vCPUs, summing to 3.9 min.", "r²SCAN relaxation, 3 runs (spin-polarised): from 25 s (13 atoms, 6×6×6 k-mesh, 6 steps) to 84 s (26 atoms, 108 k-points, 9 steps) on 16 vCPUs (Intel Xeon), summing to 2.8 min.", "r²SCAN single point (13 atoms, 5×5×5 k-mesh, spin-polarised, light settings): 62 s on 16 vCPUs (AMD EPYC).", "r²SCAN single point with band energies, 2 runs (13 atoms, 8×8×8 k-mesh, spin-polarised): 6 s (bands at 6 k-points) and 24 s (bands at 45 k-points) on 16 vCPUs.", "Together these used 2.5 vCPU-hours."]}}